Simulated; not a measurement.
{"series": "Ions by the loss of Cl from InClₙ(NH3), in the gas", "what_changes": "the number of Cl ligands, n", "about": "These values are gathered from the members' own records, and the series may have further members that aren't given here. A pair of members is compared in the methods that have both. The methods disagree on it if two put it in opposite orders, each by more than any stated margin, and it's otherwise too close to tell if one is within that margin. Signs are counted likewise. A percentage is null where the mean size is within the margin. Agreement between methods doesn't show that they're right.", "quantities": [{"quantity": "the threshold at 0 K of dissociative attachment, with the electron on what is lost, in eV"}, {"quantity": "the threshold at 0 K of dissociative ionisation, in eV", "methods_and_checks": ["A threshold is the least energy that an electron has to bring for the parts at rest, with no barrier or resonance calculated, and a negative one means that the step gives out energy. Single points in PySCF, in a triple-zeta basis with diffuse functions (quadruple zeta for CCSD(T)), on ωB97X-D3(BJ) structures, with a shared spin–orbit shift and, unless the value is vertical, zero-point energy. A member may never have been made. Each ion has the lowest form that any start reached. Other isomers weren't searched for, and may lie lower. The check that follows covers only the members that are marked as within it. On 16 measured thresholds of dissociative ionisation (of halomethanes, three hydrides and three carbonyls), ωB97M-V is off by a mean of 0.25 eV (2.1%), which passes the limit of 3% that was set beforehand, as do its trends."], "members": [{"member": "e⁻ + InCl(NH3) → In(NH3)⁺ + Cl + 2 e⁻", "ωB97M-V": 9.49, "PBE0-D3(BJ)": 9.47, "r²SCAN-D4": 9.61, "B2GP-PLYP-D3(BJ)": 9.43, "CCSD(T)": 9.44}, {"member": "e⁻ + InCl2(NH3) → InCl(NH3)⁺ + Cl + 2 e⁻", "ωB97M-V": 10.47, "PBE0-D3(BJ)": 10.4, "r²SCAN-D4": 10.5, "B2GP-PLYP-D3(BJ)": 10.37, "CCSD(T)": 10.45}, {"member": "e⁻ + InCl3(NH3) → InCl2(NH3)⁺ + Cl + 2 e⁻", "ωB97M-V": 11.0, "PBE0-D3(BJ)": 10.93, "r²SCAN-D4": 11.02, "B2GP-PLYP-D3(BJ)": 10.95, "CCSD(T)": 11.01}], "agreement": {"margin": 0.05, "all methods": {"on_each_member's_sign": {"agree": 3, "disagree": 0}, "on_each_pair's_order": {"agree": 3, "disagree": 0}}, "PBE0-D3(BJ) against ωB97M-V": {"on_each_member's_sign": {"agree": 3, "disagree": 0}, "on_each_pair's_order": {"agree": 3, "disagree": 0}, "mean_difference": -0.0533, "mean_absolute_difference_as_percent_of_the_mean_size": 0.5, "mean_absolute_difference_in_changes_between_members_as_percent_of_their_mean_size": 3.3}, "r²SCAN-D4 against ωB97M-V": {"on_each_member's_sign": {"agree": 3, "disagree": 0}, "on_each_pair's_order": {"agree": 3, "disagree": 0}, "mean_difference": 0.0567, "mean_absolute_difference_as_percent_of_the_mean_size": 0.5, "mean_absolute_difference_in_changes_between_members_as_percent_of_their_mean_size": 6.6}, "B2GP-PLYP-D3(BJ) against ωB97M-V": {"on_each_member's_sign": {"agree": 3, "disagree": 0}, "on_each_pair's_order": {"agree": 3, "disagree": 0}, "mean_difference": -0.07, "mean_absolute_difference_as_percent_of_the_mean_size": 0.7, "mean_absolute_difference_in_changes_between_members_as_percent_of_their_mean_size": 3.3}, "CCSD(T) against ωB97M-V": {"on_each_member's_sign": {"agree": 3, "disagree": 0}, "on_each_pair's_order": {"agree": 3, "disagree": 0}, "mean_difference": -0.02, "mean_absolute_difference_as_percent_of_the_mean_size": 0.3, "mean_absolute_difference_in_changes_between_members_as_percent_of_their_mean_size": 4.0}}}, {"quantity": "the threshold at 0 K of dissociative attachment, with the electron on what remains, in eV"}]}